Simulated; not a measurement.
{"series": "O K edges: added H atoms in amorphous InGaZnO₄", "what_changes": "its density, by the room that its melt was given", "about": "These values are gathered from the members' own records, and the series may have further members that aren't given here. A pair of members is compared in the methods that have both. The methods disagree on it if two put it in opposite orders, each by more than any stated margin, and it's otherwise too close to tell if one is within that margin. Signs are counted likewise. A percentage is null where the mean size is within the margin. Agreement between methods doesn't show that they're right.", "quantities": [{"quantity": "the mean over a film of the change from the perfect film in the edge of a hydroxyl's O at charge +1, in eV", "methods_and_checks": ["Plane-wave PAW DFT in VASP 6.6.1, with the potentials In_d, Ga_d_GW, Zn, O and H, at 450 eV, in a periodic amorphous cell of about 72 metal atoms, made self-consistent at the one k-point (¼, ¼, ¼). Each run begins with a rough one in PBEsol, which in a charged cell gives a BRMIX warning, as it starts from neutral atoms. Every run is a single point at a structure that r²SCAN relaxed in our DFT code, in a cell that a learned potential had quenched. A defect's structure is a minimum from a search about one site. It needn't be the lowest there, nor its charge the stable one. The cell has one defect for about 100 O, and a uniform background cancels any charge. Its O are matched to the perfect film's by the least movement, which also names any vacant site, and a distance from the defect is from the nearest of that site and its H. The O K edge is the absorption of X-rays by one O's 1s electron, in the dipole approximation, as the mean of three polarisations. The cell is made self-consistent, without spin, with a whole 1s electron or half of one taken from that O and from the cell, in the meta-GGA r²SCAN or LAK. With that density held, the empty levels are found at four special k-points. A line's energy is its level, plus the cost in total energy of the whole hole in the same functional, plus one constant for each method, which puts crystalline ZnO's highest peak at 537.6 eV, the median of seven published spectra, which span 1.1 eV. Lines are Gaussians, 1 eV wide at half height, and there are no vibrations or excitations of a second electron. Everything is for 528 to 548 eV. The edge is where the cross-section first reaches 0.25 Mb, the mean energy is weighted by it, and a peak is a maximum that stands out by 3% of the highest. An initial-state shift is the depth of r²SCAN's 1s level with no hole, less the mean in the perfect cell. For that, the levels of the half of the atoms that lie furthest from the defect are aligned with the perfect cell's. The O is the hydroxyl's, or at a vacancy the one within 4 Å whose level the vacancy changes most, up or down. It's compared with the O at the same site of the perfect film. A film's spectrum would be the mean over all its O. The initial-state shifts aren't corrected for the charged defect's periodic images or background. In, Ga and Zn count as bonded to O within 2.65, 2.35 and 2.5 Å, and to H within 2.45, 2.2 and 2.25, and H to O within 1.3. At three sites in r²SCAN with a whole hole, a 3×3×3 mesh in place of the four k-points changed the cross-section by 1% on average, and moved the edge and peaks by at most 0.1 eV, though a faint peak can come or go. No larger cell was tried, and no second code has repeated a spectrum. Six measured peaks of crystalline β-Ga₂O₃, In₂O₃ and Mg(OH)₂ were compared with our nearest ones. On the scale that we had fixed beforehand, from the highest peaks of ZnO and MgO, r²SCAN's with a whole hole were 1.0 eV off on average, or 30% of the peaks' spacing, which misses our bar of 15%. That matched different peaks of MgO, so after seeing the spectra we set the scale here on ZnO alone. On it the miss is 0.5 eV (15%) with a whole hole in either functional, which is no fresh test. Half a hole does as well on the oxides, but gives no separate first peak in the hydroxide. The heights weren't checked, and we found no measured spectrum of a film like these or of a defect. Sites with no such form, which can be most of them, give no value. Two sites that lead to one form count once, and a quantity is over those that have it in all its methods. The methods share their atoms, so they can agree on a difference that is only the sample's scatter."], "members": [{"member": "5.84 g/cm³, cooled at 10 K/ps", "note": "Over 66 values, with a standard error of about 0.05. In 13, the form lies over another that a wider search found at its site. In 21, the form leaves a lasting rearrangement of the film. In 1, the form relaxes to another structure in HSE06.", "r²SCAN, whole hole": 1.86, "r²SCAN, half a hole": 2.02, "LAK, whole hole": 1.94}, {"member": "5.53 g/cm³, cooled at 10 K/ps", "note": "Over 37 values, with a standard error of about 0.06. In 11, the form leaves a lasting rearrangement of the film. In 1, the form relaxes to another structure in HSE06. In 5, the form lies over another that a wider search found at its site.", "r²SCAN, whole hole": 1.76, "r²SCAN, half a hole": 2.02, "LAK, whole hole": 1.78}, {"member": "5.24 g/cm³, cooled at 10 K/ps", "note": "Over 36 values, with a standard error of about 0.05. In 9, the form leaves a lasting rearrangement of the film. In 7, the form lies over another that a wider search found at its site. In 1, the form relaxes to another structure in HSE06.", "r²SCAN, whole hole": 1.97, "r²SCAN, half a hole": 2.23, "LAK, whole hole": 1.98}, {"member": "4.75 g/cm³, cooled at 10 K/ps", "note": "Over 33 values, with a standard error of about 0.07. In 12, the form leaves a lasting rearrangement of the film. In 4, the form lies over another that a wider search found at its site. In 1, the form relaxes to another structure in HSE06.", "r²SCAN, whole hole": 1.94, "r²SCAN, half a hole": 2.19, "LAK, whole hole": 1.97}], "agreement": {"margin": 0.11, "all methods": {"on_each_member's_sign": {"agree": 4, "disagree": 0}, "on_each_pair's_order": {"agree": 2, "disagree": 0, "too_close_to_tell": 4}}, "r²SCAN, half a hole against r²SCAN, whole hole": {"on_each_member's_sign": {"agree": 4, "disagree": 0}, "on_each_pair's_order": {"agree": 2, "disagree": 0, "too_close_to_tell": 4}, "mean_difference": 0.232, "mean_absolute_difference_as_percent_of_the_mean_size": 12.4, "mean_absolute_difference_in_changes_between_members_as_percent_of_their_mean_size": 43.7}, "LAK, whole hole against r²SCAN, whole hole": {"on_each_member's_sign": {"agree": 4, "disagree": 0}, "on_each_pair's_order": {"agree": 2, "disagree": 0, "too_close_to_tell": 4}, "mean_difference": 0.035, "mean_absolute_difference_as_percent_of_the_mean_size": 1.9, "mean_absolute_difference_in_changes_between_members_as_percent_of_their_mean_size": 31.0}}}, {"quantity": "the mean over a film of the change from the perfect film in the mean energy of a hydroxyl's O at charge +1, in eV", "methods_and_checks": ["Plane-wave PAW DFT in VASP 6.6.1, with the potentials In_d, Ga_d_GW, Zn, O and H, at 450 eV, in a periodic amorphous cell of about 72 metal atoms, made self-consistent at the one k-point (¼, ¼, ¼). Each run begins with a rough one in PBEsol, which in a charged cell gives a BRMIX warning, as it starts from neutral atoms. Every run is a single point at a structure that r²SCAN relaxed in our DFT code, in a cell that a learned potential had quenched. A defect's structure is a minimum from a search about one site. It needn't be the lowest there, nor its charge the stable one. The cell has one defect for about 100 O, and a uniform background cancels any charge. Its O are matched to the perfect film's by the least movement, which also names any vacant site, and a distance from the defect is from the nearest of that site and its H. The O K edge is the absorption of X-rays by one O's 1s electron, in the dipole approximation, as the mean of three polarisations. The cell is made self-consistent, without spin, with a whole 1s electron or half of one taken from that O and from the cell, in the meta-GGA r²SCAN or LAK. With that density held, the empty levels are found at four special k-points. A line's energy is its level, plus the cost in total energy of the whole hole in the same functional, plus one constant for each method, which puts crystalline ZnO's highest peak at 537.6 eV, the median of seven published spectra, which span 1.1 eV. Lines are Gaussians, 1 eV wide at half height, and there are no vibrations or excitations of a second electron. Everything is for 528 to 548 eV. The edge is where the cross-section first reaches 0.25 Mb, the mean energy is weighted by it, and a peak is a maximum that stands out by 3% of the highest. An initial-state shift is the depth of r²SCAN's 1s level with no hole, less the mean in the perfect cell. For that, the levels of the half of the atoms that lie furthest from the defect are aligned with the perfect cell's. The O is the hydroxyl's, or at a vacancy the one within 4 Å whose level the vacancy changes most, up or down. It's compared with the O at the same site of the perfect film. A film's spectrum would be the mean over all its O. The initial-state shifts aren't corrected for the charged defect's periodic images or background. In, Ga and Zn count as bonded to O within 2.65, 2.35 and 2.5 Å, and to H within 2.45, 2.2 and 2.25, and H to O within 1.3. At three sites in r²SCAN with a whole hole, a 3×3×3 mesh in place of the four k-points changed the cross-section by 1% on average, and moved the edge and peaks by at most 0.1 eV, though a faint peak can come or go. No larger cell was tried, and no second code has repeated a spectrum. Six measured peaks of crystalline β-Ga₂O₃, In₂O₃ and Mg(OH)₂ were compared with our nearest ones. On the scale that we had fixed beforehand, from the highest peaks of ZnO and MgO, r²SCAN's with a whole hole were 1.0 eV off on average, or 30% of the peaks' spacing, which misses our bar of 15%. That matched different peaks of MgO, so after seeing the spectra we set the scale here on ZnO alone. On it the miss is 0.5 eV (15%) with a whole hole in either functional, which is no fresh test. Half a hole does as well on the oxides, but gives no separate first peak in the hydroxide. The heights weren't checked, and we found no measured spectrum of a film like these or of a defect. Sites with no such form, which can be most of them, give no value. Two sites that lead to one form count once, and a quantity is over those that have it in all its methods. The methods share their atoms, so they can agree on a difference that is only the sample's scatter."], "members": [{"member": "5.84 g/cm³, cooled at 10 K/ps", "note": "Over 66 values, with a standard error of about 0.02. In 13, the form lies over another that a wider search found at its site. In 21, the form leaves a lasting rearrangement of the film. In 1, the form relaxes to another structure in HSE06.", "r²SCAN, whole hole": 0.87, "r²SCAN, half a hole": 1.33, "LAK, whole hole": 0.9}, {"member": "5.53 g/cm³, cooled at 10 K/ps", "note": "Over 37 values, with a standard error of about 0.03. In 11, the form leaves a lasting rearrangement of the film. In 1, the form relaxes to another structure in HSE06. In 5, the form lies over another that a wider search found at its site.", "r²SCAN, whole hole": 0.87, "r²SCAN, half a hole": 1.35, "LAK, whole hole": 0.88}, {"member": "5.24 g/cm³, cooled at 10 K/ps", "note": "Over 36 values, with a standard error of about 0.04. In 9, the form leaves a lasting rearrangement of the film. In 7, the form lies over another that a wider search found at its site. In 1, the form relaxes to another structure in HSE06.", "r²SCAN, whole hole": 0.84, "r²SCAN, half a hole": 1.35, "LAK, whole hole": 0.85}, {"member": "4.75 g/cm³, cooled at 10 K/ps", "note": "Over 33 values, with a standard error of about 0.04. In 12, the form leaves a lasting rearrangement of the film. In 4, the form lies over another that a wider search found at its site. In 1, the form relaxes to another structure in HSE06.", "r²SCAN, whole hole": 0.88, "r²SCAN, half a hole": 1.39, "LAK, whole hole": 0.9}], "agreement": {"margin": 0.05, "all methods": {"on_each_member's_sign": {"agree": 4, "disagree": 0}, "on_each_pair's_order": {"agree": 0, "disagree": 0, "too_close_to_tell": 6}}, "r²SCAN, half a hole against r²SCAN, whole hole": {"on_each_member's_sign": {"agree": 4, "disagree": 0}, "on_each_pair's_order": {"agree": 0, "disagree": 0, "too_close_to_tell": 6}, "mean_difference": 0.49, "mean_absolute_difference_as_percent_of_the_mean_size": 56.6, "mean_absolute_difference_in_changes_between_members_as_percent_of_their_mean_size": null}, "LAK, whole hole against r²SCAN, whole hole": {"on_each_member's_sign": {"agree": 4, "disagree": 0}, "on_each_pair's_order": {"agree": 0, "disagree": 0, "too_close_to_tell": 6}, "mean_difference": 0.0175, "mean_absolute_difference_as_percent_of_the_mean_size": 2.0, "mean_absolute_difference_in_changes_between_members_as_percent_of_their_mean_size": null}}}, {"quantity": "the mean over a film of the edge of a hydroxyl's O at charge +1, in eV", "methods_and_checks": ["Plane-wave PAW DFT in VASP 6.6.1, with the potentials In_d, Ga_d_GW, Zn, O and H, at 450 eV, in a periodic amorphous cell of about 72 metal atoms, made self-consistent at the one k-point (¼, ¼, ¼). Each run begins with a rough one in PBEsol, which in a charged cell gives a BRMIX warning, as it starts from neutral atoms. Every run is a single point at a structure that r²SCAN relaxed in our DFT code, in a cell that a learned potential had quenched. A defect's structure is a minimum from a search about one site. It needn't be the lowest there, nor its charge the stable one. The cell has one defect for about 100 O, and a uniform background cancels any charge. Its O are matched to the perfect film's by the least movement, which also names any vacant site, and a distance from the defect is from the nearest of that site and its H. The O K edge is the absorption of X-rays by one O's 1s electron, in the dipole approximation, as the mean of three polarisations. The cell is made self-consistent, without spin, with a whole 1s electron or half of one taken from that O and from the cell, in the meta-GGA r²SCAN or LAK. With that density held, the empty levels are found at four special k-points. A line's energy is its level, plus the cost in total energy of the whole hole in the same functional, plus one constant for each method, which puts crystalline ZnO's highest peak at 537.6 eV, the median of seven published spectra, which span 1.1 eV. Lines are Gaussians, 1 eV wide at half height, and there are no vibrations or excitations of a second electron. Everything is for 528 to 548 eV. The edge is where the cross-section first reaches 0.25 Mb, the mean energy is weighted by it, and a peak is a maximum that stands out by 3% of the highest. An initial-state shift is the depth of r²SCAN's 1s level with no hole, less the mean in the perfect cell. For that, the levels of the half of the atoms that lie furthest from the defect are aligned with the perfect cell's. The O is the hydroxyl's, or at a vacancy the one within 4 Å whose level the vacancy changes most, up or down. It's compared with the O at the same site of the perfect film. A film's spectrum would be the mean over all its O. The initial-state shifts aren't corrected for the charged defect's periodic images or background. In, Ga and Zn count as bonded to O within 2.65, 2.35 and 2.5 Å, and to H within 2.45, 2.2 and 2.25, and H to O within 1.3. At three sites in r²SCAN with a whole hole, a 3×3×3 mesh in place of the four k-points changed the cross-section by 1% on average, and moved the edge and peaks by at most 0.1 eV, though a faint peak can come or go. No larger cell was tried, and no second code has repeated a spectrum. Six measured peaks of crystalline β-Ga₂O₃, In₂O₃ and Mg(OH)₂ were compared with our nearest ones. On the scale that we had fixed beforehand, from the highest peaks of ZnO and MgO, r²SCAN's with a whole hole were 1.0 eV off on average, or 30% of the peaks' spacing, which misses our bar of 15%. That matched different peaks of MgO, so after seeing the spectra we set the scale here on ZnO alone. On it the miss is 0.5 eV (15%) with a whole hole in either functional, which is no fresh test. Half a hole does as well on the oxides, but gives no separate first peak in the hydroxide. The heights weren't checked, and we found no measured spectrum of a film like these or of a defect. Sites with no such form, which can be most of them, give no value. Two sites that lead to one form count once, and a quantity is over those that have it in all its methods. The methods share their atoms, so they can agree on a difference that is only the sample's scatter."], "members": [{"member": "5.84 g/cm³, cooled at 10 K/ps", "note": "Over 66 values, with a standard error of about 0.05. In 13, the form lies over another that a wider search found at its site. In 21, the form leaves a lasting rearrangement of the film. In 1, the form relaxes to another structure in HSE06.", "r²SCAN, whole hole": 533.57, "r²SCAN, half a hole": 533.67, "LAK, whole hole": 533.59}, {"member": "5.53 g/cm³, cooled at 10 K/ps", "note": "Over 37 values, with a standard error of about 0.10. In 11, the form leaves a lasting rearrangement of the film. In 1, the form relaxes to another structure in HSE06. In 5, the form lies over another that a wider search found at its site.", "r²SCAN, whole hole": 533.43, "r²SCAN, half a hole": 533.65, "LAK, whole hole": 533.36}, {"member": "5.24 g/cm³, cooled at 10 K/ps", "note": "Over 36 values, with a standard error of about 0.08. In 9, the form leaves a lasting rearrangement of the film. In 7, the form lies over another that a wider search found at its site. In 1, the form relaxes to another structure in HSE06.", "r²SCAN, whole hole": 533.5, "r²SCAN, half a hole": 533.73, "LAK, whole hole": 533.42}, {"member": "4.75 g/cm³, cooled at 10 K/ps", "note": "Over 33 values, with a standard error of about 0.08. In 12, the form leaves a lasting rearrangement of the film. In 4, the form lies over another that a wider search found at its site. In 1, the form relaxes to another structure in HSE06.", "r²SCAN, whole hole": 533.41, "r²SCAN, half a hole": 533.64, "LAK, whole hole": 533.35}], "agreement": {"margin": 0.14, "all methods": {"on_each_member's_sign": {"agree": 4, "disagree": 0}, "on_each_pair's_order": {"agree": 0, "disagree": 0, "too_close_to_tell": 6}}, "r²SCAN, half a hole against r²SCAN, whole hole": {"on_each_member's_sign": {"agree": 4, "disagree": 0}, "on_each_pair's_order": {"agree": 0, "disagree": 0, "too_close_to_tell": 6}, "mean_difference": 0.195, "mean_absolute_difference_as_percent_of_the_mean_size": 0.0, "mean_absolute_difference_in_changes_between_members_as_percent_of_their_mean_size": null}, "LAK, whole hole against r²SCAN, whole hole": {"on_each_member's_sign": {"agree": 4, "disagree": 0}, "on_each_pair's_order": {"agree": 1, "disagree": 0, "too_close_to_tell": 5}, "mean_difference": -0.0475, "mean_absolute_difference_as_percent_of_the_mean_size": 0.0, "mean_absolute_difference_in_changes_between_members_as_percent_of_their_mean_size": null}}}, {"quantity": "the mean over a film of the mean energy of a hydroxyl's O at charge +1, in eV", "methods_and_checks": ["Plane-wave PAW DFT in VASP 6.6.1, with the potentials In_d, Ga_d_GW, Zn, O and H, at 450 eV, in a periodic amorphous cell of about 72 metal atoms, made self-consistent at the one k-point (¼, ¼, ¼). Each run begins with a rough one in PBEsol, which in a charged cell gives a BRMIX warning, as it starts from neutral atoms. Every run is a single point at a structure that r²SCAN relaxed in our DFT code, in a cell that a learned potential had quenched. A defect's structure is a minimum from a search about one site. It needn't be the lowest there, nor its charge the stable one. The cell has one defect for about 100 O, and a uniform background cancels any charge. Its O are matched to the perfect film's by the least movement, which also names any vacant site, and a distance from the defect is from the nearest of that site and its H. The O K edge is the absorption of X-rays by one O's 1s electron, in the dipole approximation, as the mean of three polarisations. The cell is made self-consistent, without spin, with a whole 1s electron or half of one taken from that O and from the cell, in the meta-GGA r²SCAN or LAK. With that density held, the empty levels are found at four special k-points. A line's energy is its level, plus the cost in total energy of the whole hole in the same functional, plus one constant for each method, which puts crystalline ZnO's highest peak at 537.6 eV, the median of seven published spectra, which span 1.1 eV. Lines are Gaussians, 1 eV wide at half height, and there are no vibrations or excitations of a second electron. Everything is for 528 to 548 eV. The edge is where the cross-section first reaches 0.25 Mb, the mean energy is weighted by it, and a peak is a maximum that stands out by 3% of the highest. An initial-state shift is the depth of r²SCAN's 1s level with no hole, less the mean in the perfect cell. For that, the levels of the half of the atoms that lie furthest from the defect are aligned with the perfect cell's. The O is the hydroxyl's, or at a vacancy the one within 4 Å whose level the vacancy changes most, up or down. It's compared with the O at the same site of the perfect film. A film's spectrum would be the mean over all its O. The initial-state shifts aren't corrected for the charged defect's periodic images or background. In, Ga and Zn count as bonded to O within 2.65, 2.35 and 2.5 Å, and to H within 2.45, 2.2 and 2.25, and H to O within 1.3. At three sites in r²SCAN with a whole hole, a 3×3×3 mesh in place of the four k-points changed the cross-section by 1% on average, and moved the edge and peaks by at most 0.1 eV, though a faint peak can come or go. No larger cell was tried, and no second code has repeated a spectrum. Six measured peaks of crystalline β-Ga₂O₃, In₂O₃ and Mg(OH)₂ were compared with our nearest ones. On the scale that we had fixed beforehand, from the highest peaks of ZnO and MgO, r²SCAN's with a whole hole were 1.0 eV off on average, or 30% of the peaks' spacing, which misses our bar of 15%. That matched different peaks of MgO, so after seeing the spectra we set the scale here on ZnO alone. On it the miss is 0.5 eV (15%) with a whole hole in either functional, which is no fresh test. Half a hole does as well on the oxides, but gives no separate first peak in the hydroxide. The heights weren't checked, and we found no measured spectrum of a film like these or of a defect. Sites with no such form, which can be most of them, give no value. Two sites that lead to one form count once, and a quantity is over those that have it in all its methods. The methods share their atoms, so they can agree on a difference that is only the sample's scatter."], "members": [{"member": "5.84 g/cm³, cooled at 10 K/ps", "note": "Over 66 values, with a standard error of about 0.03. In 13, the form lies over another that a wider search found at its site. In 21, the form leaves a lasting rearrangement of the film. In 1, the form relaxes to another structure in HSE06.", "r²SCAN, whole hole": 539.43, "r²SCAN, half a hole": 540.14, "LAK, whole hole": 539.41}, {"member": "5.53 g/cm³, cooled at 10 K/ps", "note": "Over 37 values, with a standard error of about 0.04. In 11, the form leaves a lasting rearrangement of the film. In 1, the form relaxes to another structure in HSE06. In 5, the form lies over another that a wider search found at its site.", "r²SCAN, whole hole": 539.36, "r²SCAN, half a hole": 540.1, "LAK, whole hole": 539.33}, {"member": "5.24 g/cm³, cooled at 10 K/ps", "note": "Over 36 values, with a standard error of about 0.04. In 9, the form leaves a lasting rearrangement of the film. In 7, the form lies over another that a wider search found at its site. In 1, the form relaxes to another structure in HSE06.", "r²SCAN, whole hole": 539.3, "r²SCAN, half a hole": 540.06, "LAK, whole hole": 539.25}, {"member": "4.75 g/cm³, cooled at 10 K/ps", "note": "Over 33 values, with a standard error of about 0.05. In 12, the form leaves a lasting rearrangement of the film. In 4, the form lies over another that a wider search found at its site. In 1, the form relaxes to another structure in HSE06.", "r²SCAN, whole hole": 539.23, "r²SCAN, half a hole": 540.0, "LAK, whole hole": 539.2}], "agreement": {"margin": 0.07, "all methods": {"on_each_member's_sign": {"agree": 4, "disagree": 0}, "on_each_pair's_order": {"agree": 3, "disagree": 0, "too_close_to_tell": 3}}, "r²SCAN, half a hole against r²SCAN, whole hole": {"on_each_member's_sign": {"agree": 4, "disagree": 0}, "on_each_pair's_order": {"agree": 3, "disagree": 0, "too_close_to_tell": 3}, "mean_difference": 0.745, "mean_absolute_difference_as_percent_of_the_mean_size": 0.1, "mean_absolute_difference_in_changes_between_members_as_percent_of_their_mean_size": 30.3}, "LAK, whole hole against r²SCAN, whole hole": {"on_each_member's_sign": {"agree": 4, "disagree": 0}, "on_each_pair's_order": {"agree": 3, "disagree": 0, "too_close_to_tell": 3}, "mean_difference": -0.0325, "mean_absolute_difference_as_percent_of_the_mean_size": 0.0, "mean_absolute_difference_in_changes_between_members_as_percent_of_their_mean_size": 13.6}}}]}